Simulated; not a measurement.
{"formula": "CaTi2O4", "space_group": "Cmcm", "property": "dielectric response", "method": {"name": "PBEsol+U (U = 4 eV on Ti) perturbation theory, at 0 K, in its magnetic order and averaged over that order's domains", "program": "dft", "known_error": "In our tests of PBEsol on magnetic insulators, nearly all with a U, the electronic permittivity was typically 17% above the measured one (17 crystals, whose mean errors ran from 5 to 40%), and the static one typically 15% off, mostly too high, and at worst by about 43% (19, many measured at room temperature)."}, "notes": ["The indices and the reflectance, at normal incidence, hold well below the gap and above the vibrations, and the polarisability is by Clausius and Mossotti's relation. A single permittivity is a mean over directions, and the single index and the reflectance follow from the mean electronic permittivity. The principal indices are listed lowest first, and the birefringence is their spread.", "Tensors have x along a and y in the plane of a and b, and a Born tensor is that of the atom at its site's listed position, with a row for each direction of the field. An element's sites are numbered in the structure's order.", "The listed frequencies are harmonic, at Γ and transverse, with each degenerate set given once. Stability away from Γ wasn't calculated.", "The remaining notes are on the crystal's structure and ground state.", "r²SCAN+U can choose the wrong magnetic order, or give one to a crystal that really has none.", "A U can give moments to a compound with one d electron that really has none, as it does the metal SrVO₃, and VO₂, whose ions really pair."], "caution": "The crystal's structure or ground state is in some doubt; see the notes after the results.", "values": {"static_permittivity": 17.6, "electronic_permittivity": 4.86, "ionic_permittivity": 12.7, "refractive_index": 2.21, "principal_refractive_indices": [2.2, 2.205, 2.211], "birefringence": 0.011, "reflectance_below_the_gap": 0.141, "electronic_polarisability_Å3_per_formula_unit": 10.4, "static_permittivity_tensor": [[14.6, 0, 0], [0, 15.5, 0], [0, 0, 22.7]], "electronic_permittivity_tensor": [[4.84, 0, 0], [0, 4.86, 0], [0, 0, 4.89]], "born_charges_e": [{"site": "Ca", "mean": 2.54, "tensor": [[2.44, 0, 0], [0, 2.62, 0], [0, 0, 2.57]]}, {"site": "Ti", "mean": 3.59, "tensor": [[3.42, 0, 0], [0, 3.43, 0.64], [0, 0.87, 3.93]]}, {"site": "O1", "mean": -2.45, "tensor": [[-2.89, 0, 0], [0, -2.63, 0.51], [0, 0.4, -1.84]]}, {"site": "O2", "mean": -2.6, "tensor": [[-1.64, 0, 0], [0, -2.15, 0], [0, 0, -4.0]]}, {"site": "O3", "mean": -2.34, "tensor": [[-2.38, 0, 0], [0, -2.35, 0.26], [0, 0.17, -2.3]]}], "infrared_active_frequencies_cm-1": [103, 193, 198, 209, 262, 306, 317, 323, 378, 385, 395, 417, 424, 430, 474, 531, 627, 652], "permittivity_that_each_adds": [1.21, 0.02, 2.33, 0.54, 0.17, 0.03, 1.14, 0.05, 2.66, 1.9, 0.13, 1.27, 0.12, 0.19, 0.89, 0.0, 0.08, 0.01], "other_optical_frequencies_cm-1": [104, 164, 184, 209, 222, 226, 255, 315, 322, 361, 376, 377, 414, 428, 428, 439, 442, 480, 489, 566, 710], "highest_polar_longitudinal_frequency_cm-1": 745}, "structure": {"cell": {"a": 3.094, "b": 10.024, "c": 9.987}, "sites": [["Ca", "4c", 0, 0.1142, 0.25], ["Ti", "8f", 0, 0.368, 0.0678], ["O", "4a", 0, 0, 0], ["O", "4c", 0, 0.4408, 0.25], ["O", "8f", 0, 0.2722, 0.6072]], "relaxed_in": "r²SCAN+U (U = 1.4 eV on Ti)", "starting_structure": "a measured one from the Crystallography Open Database"}, "ground_state": {"method": "r²SCAN+U", "program": "dft", "energy_above_hull_meV_per_atom": 0, "magnetic_order": "antiferromagnetic"}, "notes_on_the_results": {"notes": ["Perturbation theory here doesn't take r²SCAN+U with spin, so the crystal was relaxed again in PBEsol+U, with a U of 4 eV on Ti. These results are for that crystal, and the structure that is given is the one from which it began. The new cell is 0.1% larger, and its gap on the k-mesh is 2.36 eV.", "Of the 12.7 that the ions add to the mean permittivity, 2.66 comes from the vibration at 378 cm⁻¹ (kinetic energy 65% O and 35% Ti), 2.33 from that at 198 cm⁻¹ (35% Ti, 33% O and 32% Ca) and 1.90 from that at 385 cm⁻¹ (80% O and 18% Ti). The lowest vibration that adds 0.1 or more is at 103 cm⁻¹ (45% O, 40% Ti and 15% Ca), and adds 1.21. The polar vibrations' mean frequency, weighted by what each adds and taken over inverse squares, is 227 cm⁻¹.", "The lowest optical vibration's kinetic energy is 45% O, 40% Ti and 15% Ca, and the highest one's 88% O.", "The structure's symmetry forbids piezoelectricity.", "The remaining notes are on the crystal's structure and ground state.", "Only estimates put some other structures of this formula higher, so one may still be lower. They rest on stored DFT results in the DFT code's r²SCAN+U+rVV10, shifted by a fit to the scale of the DFT code's r²SCAN+U. Only the shift depends on structures that a learned potential relaxed.", "The lowest calculated mixture of competing phases rests on the fitted energy of Ti, with which that metal's compounds are usually off by 0.1 eV for each of its atoms, and seldom by over 0.3. Alloys and other metal-rich compounds of Ti are left out in r²SCAN+U, and one of them might lower the mixture."]}, "run_times": {"this_property": ["PBEsol+U single point, 2 runs (28 atoms, 40 k-points, spin-polarised): 53 to 62 s each on 4 vCPUs (Intel Xeon).", "PBEsol+U single point (28 atoms, 126 k-points, spin-polarised): 27 s on 16 vCPUs (Intel Xeon).", "PBEsol+U search for the lowest filling of the orbitals (28 atoms, 12 k-points, spin-polarised, light settings): 3.4 min on 4 vCPUs (Intel Xeon).", "PBEsol+U relaxation (28 atoms, 40 k-points, spin-polarised, 6 steps): 33 s on 16 vCPUs (AMD EPYC).", "PBEsol+U single point with band energies, 2 runs (28 atoms, 126 k-points, spin-polarised): 38 s (bands at 20 k-points) and 56 s (bands at 95 k-points) on 16 vCPUs (Intel Xeon).", "PBEsol+U DFPT Γ-point phonons, permittivity and Born charges with their ground state (28 atoms, 48 k-points, 64-point k-mesh for the field's response in a reduced basis, spin-polarised): 21 min on 16 vCPUs (AMD EPYC).", "Together these used 6.7 vCPU-hours."]}}